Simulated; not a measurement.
{"formula": "Sm3CuSnS7", "space_group": "P6_3", "property": "orbital make-up of the electronic states", "method": {"name": "r²SCAN, with Löwdin's projections of the states", "program": "our DFT code", "known_error": "In our tests on 61 crystals, our DFT code and VASP agreed within 0.05 eV on a centre and 1 point on a share nine times in ten, but another choice of orbitals often changes a share by 10 to 60% of itself, and typically moves a centre by 0.1 eV, or by 0.3 for an early metal's d and 0.7 for a metal's p."}, "notes": ["Our DFT code projects the states on free atoms' orbitals, made orthogonal by Löwdin's method, and our own script averages over energy, so counts and shares are approximate.", "A shell's centre is the mean energy of the middle 80% of its filled states, over all its element's atoms, and its marks are the means around their 10% and 90% points. Its count includes its share of the bonds, so a formally empty shell has one too.", "Energies are from the valence-band top, and states are counted down to −12 eV, or −17 for Sm 5d, Sn 5s, Sn 5p and S 3p. A shell may have gaps between its marks, so its centre is a mean and needn't be a level. Weight in a distant band can pull a mark far out, and the centre too.", "The shares of the highest filled and the lowest empty state are means over any states that are degenerate with them. Those within 0.3 eV can differ, since a flatter band nearby can outweigh that state.", "The rest of the states lies in shells that aren't named, such as most elements' outer s, or in no orbital, as between the atoms. Most metals' empty p shells aren't projected on, so their neighbours' counts and shares take in part of that weight.", "The d shell of Sm is wide enough to take in part of the neighbours' states, so its weight in the filled states can be too high.", "These states are calculated without spin–orbit coupling, which would split Sn 5p.", "The remaining notes are on the crystal's structure and ground state.", "Sm is calculated as trivalent, with its 4f electrons held in the core, so their moment and levels are left out. Its PAW file is pslibrary's, regenerated with an added f projector that was set by agreement with VASP.", "Sm's empty 4f level may really lie below the conduction band, and narrow the gap.", "r²SCAN puts Cu's and Ag's filled d levels too high, so such a compound's gap is typically 0.6 to 1.1 eV too narrow, and can close.", "The ground state's values with spin–orbit coupling are our DFT code's without it, plus the changes that VASP finds in r²SCAN, since our DFT code can't add it with our PAW files that hold 4f electrons in the core."], "values": {"filled_shells": {"Sm 5d": {"electrons_per_atom": 1.8, "centre_eV": null, "lower_mark_eV": null, "upper_mark_eV": -0.9}, "Cu 3d": {"electrons_per_atom": 9.7, "centre_eV": -1.66, "lower_mark_eV": -3.3, "upper_mark_eV": -0.4}, "Sn 5s": {"electrons_per_atom": 1.2, "centre_eV": -8.69, "lower_mark_eV": -13.6, "upper_mark_eV": -5.5}, "Sn 5p": {"electrons_per_atom": 1.9, "centre_eV": null, "lower_mark_eV": null, "upper_mark_eV": -2.3}, "S 3p": {"electrons_per_atom": 4.7, "centre_eV": -2.58, "lower_mark_eV": -4.5, "upper_mark_eV": -0.9}}, "shares_within_0.3_eV_of_the_valence_band_top_percent": {"S 3p": 56, "Cu 3d": 34, "Sm 5d": 8, "the rest": 2}, "shares_within_0.3_eV_of_the_conduction_band_bottom_percent": {"S 3p": 35, "Sn 5s": 28, "Sm 5d": 23, "Sn 5p": 3, "Cu 3d": 1, "the rest": 11}, "shares_of_the_highest_filled_state_percent": {"S 3p": 64, "Cu 3d": 30, "Sm 5d": 4, "the rest": 2}, "shares_of_the_lowest_empty_state_percent": {"S 3p": 33, "Sn 5s": 30, "Sm 5d": 21, "Sn 5p": 3, "the rest": 13}}, "structure": {"cell": {"a": 9.921, "c": 6.256}, "sites": [["Sm", "6c", 0.1484, 0.3596, 0], ["Cu", "2a", 0, 0, 0.0981], ["Sn", "2b", "1/3", "2/3", 0.4317], ["S", "2b", "1/3", "2/3", 0.8114], ["S", "6c", 0.0851, 0.5645, 0.2585], ["S", "6c", 0.1103, 0.2574, 0.5715]], "relaxed_in": "r²SCAN", "starting_structure": "a calculated one from the Materials Project"}, "ground_state": {"method": "r²SCAN", "program": "our DFT code", "energy_above_hull_meV_per_atom": 0, "magnetic_order_without_4f_moments": "none"}, "notes_on_the_results": {"notes": ["Part of Sm 5d lies far down, among the s bands, which pull its lower mark down to −11.5 eV, and can pull its centre too, which comes out at −3.56 eV, so neither is given as a value.", "Part of Sn 5p lies far down, among the s bands, which pull its lower mark down to −12.7 eV, and can pull its centre too, which comes out at −6.24 eV, so neither is given as a value."]}, "run_times": {"this_property": ["Our DFT code, r²SCAN single point with density of states (24 atoms, 36 k-points, 441-point k-mesh for the density of states): 64 s on 16 vCPUs (AMD EPYC)."]}}